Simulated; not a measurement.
{"formula": "Tm2Fe17C3", "space_group": "R-3m", "property": "plasma frequency and Fermi velocity", "method": {"name": "r²SCAN", "program": "Our DFT code and BoltzTraP2 26.3.1", "known_error": "In our tests on 28 metals, its plasma frequencies missed the measured ones by 13% in the median and were mostly too high, most of all in the magnets Fe and FeSn, at 1.7 and 2.6 times the measured."}, "notes": ["BoltzTraP2 interpolated the bands from 663 irreducible k-points. The sums over the Fermi surface are at 300 K, without spin–orbit coupling. The plasma frequency is Drude's, unscreened. All electrons are taken to have one mean free path λ, which isn't calculated. Correlations that make electrons heavier are left out.", "These are the figures of the magnetic order that is given, and can change much with that order.", "The remaining notes are on the crystal's structure and ground state.", "Tm is calculated as trivalent, with its 4f electrons held in the core, so their moment and levels are left out. Its PAW file is pslibrary's, regenerated with an added f projector that was set by agreement with VASP.", "r²SCAN puts the magnetic metals Cr, Fe and Co too low in energy beside many of their compounds, so one that has been made can seem unstable, most of all where that element is among its competing phases.", "r²SCAN can give a metal moments that are too large, or that the real one lacks, and can choose the wrong order."], "values": {"plasma_frequency_eV": 2.16, "rms_fermi_velocity_1e5_m_per_s": 2.01, "resistivity_times_mean_free_path_1e-16_ohm_m2": 24.3, "lowest_plasma_frequency_eV": 2.07, "highest_plasma_frequency_eV": 2.33, "resistivity_times_mean_free_path_along_best_axis_1e-16_ohm_m2": 22.4, "resistivity_times_mean_free_path_along_worst_axis_1e-16_ohm_m2": 25.3, "spin_polarisation_of_current_percent": 54}, "structure": {"cell": {"a": 8.657, "c": 12.53}, "sites": [["Tm", "6c", 0, 0, 0.3404], ["Fe", "6c", 0, 0, 0.0967], ["Fe", "9d", 0.5, 0, 0.5], ["Fe", "18f", 0.2832, 0, 0], ["Fe", "18h", 0.1634, 0.8366, 0.1798], ["C", "9e", 0.5, 0, 0]], "relaxed_in": "r²SCAN", "starting_structure": "a calculated one from the Materials Project"}, "ground_state": {"method": "r²SCAN", "program": "our DFT code", "energy_above_hull_meV_per_atom": 50, "magnetic_order_without_4f_moments": "ferromagnetic"}, "notes_on_the_results": {"notes": ["The plasma frequency is 2.07 eV in the ab plane and 2.33 along c, with a root mean square of 2.16.", "The resistivity times λ is 25.3 × 10⁻¹⁶ Ω m² in the ab plane and 22.4 along c, with a harmonic mean of 24.3.", "The mean plasma frequency is 1.90 eV for the majority spin and 1.04 eV for the minority spin, which add in squares. In these sums the two spins have 0.39 and 0.16 states per eV and atom, with root-mean-square velocities of 2.08 and 1.81 × 10⁵ m/s. With one relaxation time, the current's spin polarisation is 54%, in favour of the majority spin."]}, "run_times": {"this_property": ["Our DFT code, r²SCAN single point with band energies, 14 runs (22 atoms, 400 k-points, spin-polarised): from 38 s (bands at 44 k-points) to 95 s (bands at 160 k-points) on 16 vCPUs (AMD EPYC), summing to 16 min.", "BoltzTraP2, band interpolation and Boltzmann transport, 4 runs (22 atoms, 18 bands): from 4 s (44 irreducible k-points) to 9 s (663 irreducible k-points) on 4 vCPUs (AMD EPYC), summing to 24 s.", "Together these used 4.4 vCPU-hours."]}}